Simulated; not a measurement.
{"film": "amorphous In–Ga–Zn oxide (In:Ga:Zn = 3:2:1)", "defect": "one added H", "method": "Plane-wave PAW DFT in VASP 6.6.1, with the potentials In_d, Ga_d_GW, Zn, O and H, at 450 eV, in a periodic amorphous cell of about 72 metal atoms, made self-consistent at the one k-point (¼, ¼, ¼). Each run begins with a rough one in PBEsol, which in a charged cell gives a BRMIX warning, as it starts from neutral atoms. Every run is a single point at a structure that r²SCAN relaxed in our DFT code, in a cell that a learned potential had quenched. A defect's structure is a minimum from a search about one site. It needn't be the lowest there, nor its charge the stable one. The cell has one defect for about 100 O, and a uniform background cancels any charge. Its O are matched to the perfect film's by the least movement, which also names any vacant site, and a distance from the defect is from the nearest of that site and its H. r²SCAN and LAK are meta-GGAs, and HSE06 is a screened hybrid. A shift is a core electron's binding energy, as XPS sees it, less its element's mean in the perfect cell. An initial-state shift has no hole, and is that of the depth of r²SCAN's 1s level, for the metals too. A shift with the hole comes from the cost in total energy of taking an electron from one atom's O 1s, In 3d, Ga 2p or Zn 2p shell and out of the cell, while the valence electrons relax, without spin, and the atoms and the other core electrons are held. That cost less the 1s level's depth is set against its mean over eight O, or two atoms of that metal, drawn at random from the perfect cell, and the difference is added to the initial-state shift. A defect's cell is aligned with the perfect one on the levels of the half of the atoms that lie furthest from the defect. The atoms described are any hydroxyl's O, the nearest metal to any H on metal and, where electrons are trapped, the nearby metal or pair of metals whose spheres gain most s electrons in r²SCAN. Beside an H, those must also match the metals that hold the electrons in our DFT code. If that leaves no O or no metal, the most changed one is added, which is that within 4 Å whose 1s level the defect moves most, up or down. In, Ga and Zn count as bonded to O within 2.65, 2.35 and 2.5 Å, and to H within 2.45, 2.2 and 2.25, and H to O within 1.3.", "film's_making": "The film is modelled by 8 cubic, periodic and stoichiometric cells of 174 atoms, with no surface and no hydrogen of their own. A learned potential cooled each from a melt, at 10 K/ps from 1,900 to 700 K, at no pressure. r²SCAN relaxed the cells to zero pressure, though a cube keeps a shear stress of about 1 GPa, and aged them: it put a vacancy (neutral, and +2) or a proton at each O, or a hydride beside each metal atom, relaxed, undid that and relaxed again, and kept any form that was over 0.04 eV lower with no O–O or metal–metal bond. A wider search can still find lower ones. A sputtered or ALD film isn't made so, and its structure may differ.", "known_errors": "An initial-state shift can have the wrong sign beside a defect: in our first 450 or so defects, r²SCAN's hole added 0.4 to 1.0 eV at a hydroxyl, and took 0.3 to 1.0 eV from a metal with trapped electrons, 0.2 ± 0.1 from a hydride's metal and 0.1 ± 0.2 from an O beside a vacancy. Beside a charged defect that was alone, with no free carriers, the shifts would be roughly 0.2 eV higher for each positive charge and lower for each negative one, which can be 100% of them, and that isn't added. The few drawn atoms leave the zero of the shifts with a hole unsure by about 0.04 eV, or 8% of a shift of 0.5 eV. In five defects' cells, a cutoff of 600 eV or four k-points moved r²SCAN's shifts by at most 0.01 eV, or 2% of their mean size. Between gases, such shifts were within about 5% of those of PySCF with all electrons, though each metal had only two or three gases. No larger cell was tried, and no second code has repeated a film.", "lab_check": "Against hydroxyls' measured O 1s shifts in eight crystalline hydroxides and oxyhydroxides, r²SCAN's were 14% (0.16 eV) off on average, mostly too small, which passes our bar of 25%. LAK's and HSE06's were 12% off. In amorphous InGaZnO₄, ZnGa₂O₄ and ZnAl₂O₄, seven separations of O 1s from a metal's line, less the same in that metal's own oxide, were 92% (0.23 eV) off in r²SCAN, which misses that bar, though the sources themselves scatter by 0.1 to 0.3 eV. The shifts of metal–metal bonds in GaSe and InSe had the right sign and were 33% too small, but are too few for a test. No shift at a vacancy or a hydride was checked.", "series": "XPS shifts: added H atoms in amorphous In–Ga–Zn oxide (In:Ga:Zn = 3:2:1)", "cell": {"name": "cell 3, site 129", "atoms_with_no_defect": "In36 Ga24 Zn12 O102", "side_Å": 12.99, "film's_density_g/cm³": 6.15}, "charge": "−1", "hydrogen_is": "a hydroxyl", "atoms_within_4_Å_of_the_defect_or_described_below,_by_their_numbers_in_this_cell,_xyz_in_Å": "H 174: 0.00 0.00 0.00; O 131: 0.89 0.11 -0.38; O 88: -0.16 -2.09 0.58; Ga 56: 2.21 0.83 0.88; O 125: -1.96 1.42 0.80; In 23: 1.47 -1.93 -0.80; Zn 60: -0.42 2.54 0.59; O 90: 1.67 0.11 2.49; O 153: 0.44 2.74 -1.17; Zn 61: -2.33 -0.07 1.95; In 6: 0.86 -1.80 2.38; O 129: 1.63 2.52 1.17; In 28: 1.02 1.34 -2.75; O 109: -0.86 -0.70 3.10; Ga 40: -1.76 -2.82 0.82; O 74: -3.05 -1.52 0.61; O 87: -0.82 0.47 -3.47; O 150: 2.49 -2.40 1.04; O 166: 3.69 0.27 0.00; O 86: 0.83 -2.18 -2.87; Ga 42: -3.31 -1.35 -1.19; O 127: -2.20 -2.28 -2.30; Zn 69: -0.96 -1.50 -3.49; O 116: -3.65 0.43 -1.51; In 16: 3.74 -0.09 -2.21", "about_this_form": ["In r²SCAN this form's highest filled level lies over the conduction edge or within 0.3 eV of it, so in a larger cell the band may take its electrons.", "Its H is bonded as at charge +1, and metals nearby trap the two further electrons. Except in Ga-rich films with no In, such forms nearly always lie over their site's form at +1 in HSE06, even with the Fermi level at the conduction edge.", "The film doesn't go back once this defect is undone, so its changes include a lasting rearrangement."], "atoms": [{"line": "O 1s of atom 131", "is": "a hydroxyl's O", "neighbours_(and_how_many_O_each_metal_has)": "Ga at 1.96 Å (4 O), In at 2.17 Å (6 O); H at 0.973 Å", "from_the_defect_Å": 0.97, "in_the_perfect_film": "In at 2.07 Å (5 O), In at 2.10 Å (6 O), In at 2.12 Å (6 O)", "moved_from_there_Å": 1.68, "initial-state_shift_in_r²SCAN_eV": 1.26, "of_which_the_change_from_the_perfect_film_eV": 1.32, "shift_with_the_hole_eV": {"r²SCAN": 1.82, "LAK": 1.93, "HSE06": 1.83}}, {"line": "In 3d of atom 28", "is": "a metal with a share of the trapped electrons", "neighbours": "O at 2.16, 2.19, 2.26 and 2.38 Å; nearest metal In at 3.12 Å", "from_the_defect_Å": 3.23, "in_the_perfect_film": "O at 2.07, 2.10, 2.13, 2.14 and 2.30 Å; nearest metal In at 3.27 Å", "moved_from_there_Å": 0.3, "s_electrons_gained_in_r²SCAN": 0.12, "initial-state_shift_in_r²SCAN_eV": 0.36, "of_which_the_change_from_the_perfect_film_eV": 0.25, "shift_with_the_hole_eV": {"r²SCAN": -0.44, "LAK": -0.45, "HSE06": -0.48}}, {"line": "In 3d of atom 16", "is": "a metal with a share of the trapped electrons", "neighbours": "O at 2.15, 2.23, 2.24, 2.26 and 2.61 Å; nearest metal In at 3.12 Å", "from_the_defect_Å": 4.34, "in_the_perfect_film": "O at 2.12, 2.12, 2.19, 2.22, 2.24 and 2.49 Å; nearest metal Ga at 3.13 Å", "moved_from_there_Å": 0.32, "s_electrons_gained_in_r²SCAN": 0.11, "initial-state_shift_in_r²SCAN_eV": 0.41, "of_which_the_change_from_the_perfect_film_eV": 0.1, "shift_with_the_hole_eV": {"r²SCAN": -0.32, "LAK": -0.33, "HSE06": -0.36}}], "other_atoms_within_4_Å": {"columns": "the atom (and its neighbours), its distance from the defect in Å, its initial-state shift in r²SCAN, and the change in that from the perfect film, in eV", "rows": ["O 88 (In2Ga) 2.18 0.09 -0.26", "Ga 56 (4 O) 2.52 0.17 -0.17", "O 125 (InZn2) 2.55 -0.14 0.15", "In 23 (6 O) 2.56 0.28 0.11", "Zn 60 (4 O) 2.64 0.02 0.12", "O 90 (InGa2) 3.00 0.15 0.06", "O 153 (In2Zn2) 3.01 -0.18 -0.06", "Zn 61 (4 O) 3.04 0.21 0.01", "In 6 (5 O) 3.11 -0.04 0.01", "O 129 (InGaZn2) 3.22 0.16 -0.06", "O 109 (In2Zn, was In2GaZn) 3.29 -0.22 -0.17", "Ga 40 (4 O) 3.43 -0.21 -0.24", "O 74 (Ga2Zn, was InGa2Zn) 3.46 0.41 -0.02", "O 87 (In2Zn2) 3.60 0.00 0.00", "O 150 (In4) 3.61 -0.14 -0.03", "O 166 (In2Ga) 3.70 0.11 0.03", "O 86 (InGaZn2) 3.70 0.74 0.23", "Ga 42 (4 O) 3.76 -0.03 0.04", "O 127 (InGaZn) 3.91 0.26 0.08", "Zn 69 (4 O) 3.92 -0.09 0.08", "O 116 (InGaZn) 3.97 0.10 0.01"]}, "initial-state_shifts_in_r²SCAN_of_the_cell's_101_O_other_than_a_hydroxyl's": {"mean_change_from_the_perfect_film_of_the_13_within_4_Å_eV": 0.0, "greatest_eV": {"here": 0.74, "at_the_same_sites_in_the_perfect_film": 0.74}, "number_over_+0.8_eV": {"here": 0, "at_the_same_sites_in_the_perfect_film": 0}}, "rough_addition_to_the_shifts_beside_the_defect_if_it_were_alone,_with_no_background_or_free_carriers,_as_a_point_charge_in_the_film's_calculated_static_permittivity_eV": -0.19, "mean_seconds_for_one_hole_on_16_vCPUs,_with_the_last_two_starting_from_r²SCAN's_orbitals": {"the start in PBEsol": 256, "r²SCAN": 401, "LAK": 496, "HSE06": 2910}, "run_times": ["r²SCAN ground state, with core levels and field gradients, in VASP, 2 runs (174 to 175 atoms): 721 to 928 s each on 16 vCPUs (AMD EPYC).", "single points with a core hole in r²SCAN, then LAK, then HSE06, in VASP, 3 runs (175 atoms): 3,355 to 5,422 s each on 16 vCPUs (AMD EPYC, Intel Xeon).", "LAK ground state, with core levels and field gradients, in VASP (175 atoms): 601 s on 16 vCPUs (Intel Xeon).", "HSE06 ground state, with core levels and field gradients, in VASP (175 atoms): 4,534 s on 16 vCPUs (AMD EPYC)."]}